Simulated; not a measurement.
{"formula": "NiPt5", "space_group": "C2/m", "property": "magnetic moments under pressure", "method": {"name": "r²SCAN, from cells of slightly less and more volume with the shape and atoms relaxed, at 0 K", "program": "dft", "known_error": "In our tests of r²SCAN on three strongly magnetic metals, the net moment's fall with pressure was within 12% of the measured one in two of them, but three times too small in YFe₂, and in 29 crystals whose d ln m/d ln V was 1 or more, another meta-GGA found no magnetic order in half, and typically differed by a factor of two in the rest."}, "notes": ["The values leave out spin–orbit coupling.", "The remaining notes are on the crystal's structure and ground state.", "r²SCAN can give a metal moments that are too large, or that the real one lacks, and can choose the wrong order."], "caution": "The crystal's structure or ground state is in some doubt; see the notes after the results.", "structure": {"cell": {"a": 12.042, "b": 2.758, "c": 5.493, "beta": 103.8}, "sites": [["Ni", "2a", 0, 0, 0], ["Pt", "2c", 0, 0, 0.5], ["Pt", "4i", 0.3339, 0, 0.1669], ["Pt", "4i", 0.3417, 0, 0.6783]], "relaxed_in": "r²SCAN", "starting_structure": "a calculated one from the Alexandria database"}, "values": {"log_moment_slope_with_log_volume": 1.18, "hydrostatic_bulk_modulus_GPa": 246}, "ground_state": {"method": "r²SCAN", "program": "dft", "energy_above_hull_meV_per_atom": 2, "magnetic_order": "ferromagnetic", "kind_of_order_is_decided_in_this_method": false}, "notes_on_the_results": {"notes": ["With 2% less and more volume (steps of 0.02 in ln V), and the shape and atoms relaxed, in the same magnetic order, the pressure changes by +5.18 and −4.64 GPa, which is a bulk modulus of 246 GPa. Each 1% of volume changes a by 0.40%, b by 0.30% and c by 0.30%, and the angles too.", "The integral of the spin density's size, which is 0.50 μB per atom, changes by −2.48% when squeezed and by +2.25% when stretched, so d ln m/d ln V is 1.18. The net moment changes by −0.066 and +0.059 μB per formula unit.", "The remaining notes are on the crystal's structure and ground state.", "The magnetic order is undecided, since the lowest states are too close to rank with confidence."]}, "run_times": {"this_property": ["r²SCAN relaxation in a fixed cell, 9 runs (6 atoms, 972 k-points, spin-polarised): from 25 s (1 step) to 42 s (3 steps) on 16 vCPUs (AMD EPYC), summing to 4.9 min."]}}